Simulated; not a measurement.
{"step": "WOCl4* → WOCl3* + Cl*", "covered_by": "Si*, 18 in the cell, or 14.5 a nm²", "face": "tetragonal WSi₂(112)", "about": "Part of a network of reactions for the thermal atomic layer deposition of WSi2 on itself. The slab was cut from the crystal at rev-vdW-DF2's lattice (a = 3.226, c = 7.858 Å), and is 8.4 Å thick, with its lowest 57% of atoms held and Si outermost. In rev-vdW-DF2 it had the lowest surface energy of 19 endings of 9 low-index faces that aren't polar, each in its smallest cell, at chemical potentials midway between those of the film's equilibria with its two neighbouring solids. In rev-vdW-DF2's tests of this slab with Cl, CO and an adatom, a finer k-mesh than the energies' moved an energy of adsorption by up to 0.005 eV (0.3%), a wider cell (where the site was the same) by 0.04 eV (2.4%), and more held layers by 0.09 eV (5.5%), where the percentages are of those energies' mean size. Its outer atoms shift off their symmetric places, in patterns that lie within 0.02 eV a cell of one another. The film is taken to be this form of the crystal, though it may grow in another, or be amorphous.", "method": "Plane-wave PAW DFT in our DFT code. rev-vdW-DF2 made the structures and vibrations, from starts that learned potentials proposed, and r²SCAN+rVV10, optB88-vdW and RPBE are single points on those structures. optB88-vdW is close kin to rev-vdW-DF2, so their agreement shows little. RPBE has no dispersion, so it binds large fragments too weakly, to the slab and to each other. A star marks what is adsorbed. Energies are electronic, with no zero-point energy unless they say so. PET-MAD ran with D3 dispersion. The slab is W24Si60, with its lowest 48 atoms held, in a cell of 1.24 nm² by 27.5 Å, with a dipole correction. Its k-mesh is 2×2 shifted for structures and 3×3 for energies, which are extrapolated from a Gaussian smearing of 0.2 eV. Each energy had a search for lower electronic states. rev-vdW-DF2's also tested for a magnet, and the other methods have spin only where it found one. In a bond or a structure the slab's atoms are marked (s) and the layer's (l), and z is from the slab's highest atom under the layer alone. Atoms count as bonded within 1.22 times the sum of their covalent radii plus 0.1 Å, and hollows of different stacking aren't told apart. Wavenumbers are with the slab held still, so by the reduced mass the stretch of a bond to one of its atoms is too low, by up to about half where that atom is much the lighter. The layer is held still too, so the stretch of a heavy atom's bond to one of its light atoms can be several times too low. The layer serves as the surface. Its atoms stay near their places in the lowest arrangement found in which all touch the slab, and none of the slab's moves by over about 1.8 Å. Each energy is taken against that layer alone. Whatever the equation names is added to the whole layer. Whether such a layer would form, or last at a process's temperature, isn't tested here. Each reactant and product is at its lowest found, in a cell of its own with the whole layer.", "the_layer_alone_in_rev-vdW-DF2": {"copies_by_their_bonds": {"Si to 1 Si": 7, "Si to 2 Si and 1 W": 6, "Si to 2 Si": 2, "Si to 1 Si and 1 W": 1, "Si to 3 Si and 1 W": 1, "Si to 3 Si": 1}, "contacts_of_bonding_length_between_copies": {"Si–Si": 27}, "it_rebuilds_the_face": "It moves atoms of the slab by up to about 1.4 Å."}, "search": "The learned potential PET-MAD began 18 scans and 40 guesses with the bonds half made, and refined the lowest. DFT tried 2 of its lowest paths, and a lower one may exist. Moves between sites are taken to be faster than the step.", "known_errors": ["Against 15 barriers of small molecules on Ru, Rh, Ir and NiAl, derived from measurements (three are those of functionals that match molecular beams, one of them RPBE), the mean absolute error was 0.41 eV (46% of the mean size) in rev-vdW-DF2, 0.50 (55%) in r²SCAN+rVV10, 0.35 (39%) in optB88-vdW and 0.16 (18%) in RPBE. On average rev-vdW-DF2 put the 7 from the gas 0.56 eV (77%) too low, the 5 splittings on the surface 0.29 eV (31%) too low and the 3 recombinations 0.28 eV (22%) too high. In rev-vdW-DF2, 29 differences between them of over 0.2 eV (0.87 on average) were 58% off, and 86% had the right sign. So rev-vdW-DF2 missed our pass mark (0.2 eV and 25%, with differences under 50% off and 85% right in sign). RPBE met it. Trends between faces are barely tested. No measured case had a halogen, a precursor or a large ligand, or was on Mo or a silicide.", "In all 26 whole reactions that were checked against tabulated enthalpies (of metal halides, carbonyls and RuO₄), all four methods put the way from the gaseous precursor to the film too far uphill, by a mean 1.6 to 1.9 eV a molecule (47% to 57% of the mean size). Their spread doesn't show this error, and how it's shared among the steps is unknown.", "That check is of clean faces. Among spectators only two values were checked, water's binding among O on Ru and CO's barrier to burning among O on Rh (with 0.44 of a layer, against the measured 0.5), and the mean absolute error was 0.18 eV (20% of the mean size) in rev-vdW-DF2, 0.33 (37%) in r²SCAN+rVV10, 0.18 (21%) in optB88-vdW and 0.27 (30%) in RPBE. These are too few for a pass.", "A lower arrangement may exist. A fragment that is no step's reactant has seldom had such a start.", "Of 161 random states and tops on covered faces, a search twice as long from another seed found one lower by over 0.1 eV for 29 (18%), by 1.12 eV at most, and only a higher one for 25. It found one for 1 of the 2 that had none.", "In 14 random cases with no spin in the narrower cells, VASP's r²SCAN+rVV10 gave the saddles' heights over their two ends within 0.008 eV of this program's on average (1.0% of their mean size), and 0.04 eV at worst."], "outcome": "The top is a saddle that was converged on DFT's forces, with a negative curvature along its mode. DFT relaxations from its two sides gave the structures before and after it. Those could stop at 0.05 eV/Å, so either may be a shelf and no true minimum.", "top_above_the_reactants_eV": {"covered": {"rev-vdW-DF2": 0.05, "r²SCAN+rVV10": 0.17, "optB88-vdW": 0.04, "RPBE": 0.06, "range": "0.13 eV, of values near zero (0.13 eV without RPBE)"}, "clean": {"rev-vdW-DF2": 0.36, "r²SCAN+rVV10": 0.26, "optB88-vdW": 0.34, "RPBE": 0.36}}, "top_above_the_free_molecule_eV": {"clean": {"rev-vdW-DF2": -1.96, "r²SCAN+rVV10": -2.3, "optB88-vdW": -2.07, "RPBE": -0.47}}, "top_above_the_products_eV": {"covered": {"rev-vdW-DF2": 1.22, "r²SCAN+rVV10": 1.4, "optB88-vdW": 1.39, "RPBE": 1.53, "range": "0.31 eV, 22% of their mean size (0.18 eV without RPBE)"}, "clean": {"rev-vdW-DF2": 1.56, "r²SCAN+rVV10": 1.65, "optB88-vdW": 1.44, "RPBE": 1.4}}, "reaction_energy_eV": {"covered": {"rev-vdW-DF2": -1.16, "r²SCAN+rVV10": -1.23, "optB88-vdW": -1.35, "RPBE": -1.47, "range": "0.31 eV, 24% of their mean size (0.19 eV without RPBE)", "signs": "agree"}, "clean": {"rev-vdW-DF2": -1.2, "r²SCAN+rVV10": -1.39, "optB88-vdW": -1.09, "RPBE": -1.05}}, "rates": {"about": "By transition-state theory, at kT/h over the highest in free energy of the top and the two sides, with no tunnelling, diffusion or count of equivalent paths. Where two fragments meet, a constant is per site, and is to be multiplied by both coverages. The adsorbate's atoms vibrate harmonically on a rigid slab, with imaginary modes and those under 50 cm⁻¹ raised to that, which understates the entropy of what is loosely bound. They leave out the layer's own vibrations and the entropy of its arrangements.", "°C": [200, 300, 400], "forward": {"rev-vdW-DF2_zero_point_change_to_the_top_eV": -0.01, "rev-vdW-DF2_prefactor_over_the_top_at_300_°C_per_s": "3.0e+12", "log10_rate_constant_per_s": {"rev-vdW-DF2": [12.0, 12.1, 12.1], "r²SCAN+rVV10": [10.8, 11.1, 11.3], "optB88-vdW": [12.1, 12.2, 12.2], "RPBE": [11.9, 12.0, 12.1], "range": [1.3, 1.1, 0.9], "range_without_RPBE": [1.3, 1.1, 0.9]}}, "backward": {"rev-vdW-DF2_zero_point_change_to_the_top_eV": 0.01, "rev-vdW-DF2_prefactor_over_the_top_at_300_°C_per_s": "3.7e+11", "log10_rate_constant_per_s": {"rev-vdW-DF2": [-1.5, 0.8, 2.4], "r²SCAN+rVV10": [-3.4, -0.8, 1.0], "optB88-vdW": [-3.3, -0.7, 1.1], "RPBE": [-4.8, -1.9, 0.1], "range": [3.3, 2.7, 2.3], "range_without_RPBE": [1.9, 1.6, 1.4]}}, "from_the_gas": {"about": "Of an ideal gas that is trapped at every collision, and then either leaves or takes this step, on 15 sites a nm².", "collisions_per_site_and_s_at_10_Pa": [4400.0, 4000.0, 3700.0], "log10_chance_per_collision": {"rev-vdW-DF2": [0.0, 0.0, 0.0], "r²SCAN+rVV10": [0.0, 0.0, 0.0], "optB88-vdW": [0.0, 0.0, 0.0], "RPBE": [-4.7, -4.8, -4.8], "range": [4.7, 4.8, 4.8], "range_without_RPBE": [0.0, 0.0, 0.0]}}}, "in_rev-vdW-DF2": {"apart": {"WOCl4*": "W to 4 Si; Cl to 1 Si (×3); O to 1 Si", "WOCl3*": "W to 2 Si; Cl to 1 Si; O to 1 Si", "Cl*": "Cl to 1 Si"}, "along_the_path": {"before": {"eV_against_the_top_on_the_structures_mesh": -0.04, "parting_W1–Cl2_Å": 2.65, "bonded": "W to 4 Si; Cl to 1 Si (×3); O to 1 Si"}, "top": {"eV_against_the_top_on_the_structures_mesh": 0.0, "parting_W1–Cl2_Å": 3.1, "bonded": "W to 4 Si; Cl to 1 Si (×2); O to 1 Si"}, "after": {"eV_against_the_top_on_the_structures_mesh": -0.08, "parting_W1–Cl2_Å": 3.86, "bonded": "W to 3 Si; Cl to 1 Si (×3); O to 1 Si"}}, "at_the_top": {"bonds_to_the_slab_Å": {"W1–Si(l)": [2.55, 2.58, 2.81, 3.14], "Cl2–Si(l)": [2.16], "Cl5–Si(l)": [2.24], "O6–Si(l)": [1.67]}, "own_bonds_Å": {"W1–Cl3": 2.34, "W1–Cl4": 2.42, "W1–Cl5": 2.51, "W1–O6": 1.95}, "bader_charge_e": -2.03, "bader_charges_e": {"W1": 1.57, "Cl2": -0.69, "Cl3": -0.47, "Cl4": -0.5, "Cl5": -0.62, "O6": -1.3}, "work_function_eV": {"the_layer_alone": 4.77, "with_it": 5.43}, "wavenumbers_cm-1": "35i 61 68 88 100 110 127 140 145 170 204 260 276 283 288 332 465 674"}}, "notes": ["On the clean face, the saddle's mode hardly changes the reacting W–Cl distance, so it's mainly another motion, such as a turn, a slide or an approach to the slab."], "doubts": ["Some of these results are doubtful; see the notes after them."], "notes_on_the_results": {"doubts": ["WOCl4* moves distant atoms of the slab or the layer by up to 0.45 Å, so its energy may include a change of the face itself.", "In rev-vdW-DF2 1 of 5 starts of WOCl4* on the clean face didn't stay as they were. The lowest of those became WOCl2* + 2 Cl*, 1.57 eV below the given state, which may be short-lived.", "WOCl3* moves an atom of the slab or the layer by 1.17 Å, so it doesn't simply lie on the face as that was cut.", "WOCl3* on the clean face moves an atom of the slab by 1.48 Å, so it doesn't simply lie on the face as that was cut.", "In rev-vdW-DF2 2 of 5 starts of WOCl3* on the clean face didn't stay as they were. The lowest of those became WOCl2* + Cl*, 0.33 eV below the given state, which may be short-lived.", "Cl* moves an atom of the slab or the layer by 1.48 Å, so it doesn't simply lie on the face as that was cut.", "The top moves an atom of the slab or the layer by 1.07 Å, so it doesn't simply lie on the face as that was cut.", "In rev-vdW-DF2 the minimum just after the top is shallow, and lies about 1.13 eV above the products' own states. The way on from there wasn't followed, so the barrier may be too low."]}, "run_times": ["a search for a fragment's layers with the learned potential PET-MAD (113 atoms): 3,032 s on 16 vCPUs (AMD EPYC).", "anneals by molecular dynamics, and relaxations with a learned potential, and not DFT (102 atoms): 103 s on one shared H100.", "relaxations with a learned potential, and not DFT (102 atoms): 2 s on one shared H100.", "rev-vdW-DF2 relaxation of a slab in our DFT code, 5 runs (102 atoms): 54 to 159 s each on 16 vCPUs (AMD EPYC, Intel Xeon).", "rev-vdW-DF2 single point on a slab in our DFT code, with a search for lower electronic states, 4 runs (102 to 108 atoms): 28 to 419 s each on 16 vCPUs (AMD EPYC).", "a search for a fragment's poses with the learned potential PET-MAD (108 atoms): 2,324 s on 16 vCPUs (Intel Xeon).", "a search for a step's saddles with the learned potential PET-MAD (108 atoms): 1,645 s on 16 vCPUs (AMD EPYC).", "rev-vdW-DF2 search for a saddle and its ends in our DFT code, with the learned potential PET-MAD choosing the steps (108 atoms): 3,669 s on 16 vCPUs (Intel Xeon).", "r²SCAN+rVV10 single point on a slab in our DFT code, with a search for lower electronic states, 2 runs (102 to 108 atoms): 154 to 168 s each on 16 vCPUs (AMD EPYC).", "optB88-vdW single point on a slab in our DFT code, with a search for lower electronic states, 2 runs (102 to 108 atoms): 45 to 75 s each on 16 vCPUs (AMD EPYC, Intel Xeon).", "RPBE single point on a slab in our DFT code, with a search for lower electronic states, 2 runs (102 to 108 atoms): 34 to 51 s each on 16 vCPUs (AMD EPYC).", "rev-vdW-DF2 force constants of an adsorbate by finite differences in our DFT code (108 atoms): 581 s on 16 vCPUs (AMD EPYC)."]}